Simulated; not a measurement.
{"formula": "Li3AgPu2S6", "space_group": "C2/m", "property": "magnetic ground state among collinear orders", "method": {"name": "r²SCAN", "program": "dft", "known_error": "On compounds of Ce, Yb and the actinides in our tests, it told rightly whether a magnet has a net moment or is an antiferromagnet in 29 of 41, and gave moments to 30 of 43 that have no magnetic order."}, "notes": ["The moments are spins alone, and a site's is that within a sphere whose radius is about 0.4 of its atom's shortest bond.", "A label such as S1 counts that element's sites, in the structure's order.", "The values with spin–orbit coupling rest on a further run, with no atom moved and the spins started along c. All the others leave it out. A small change in an actinide's spin doesn't show that the coupling matters little.", "A partly filled 5f shell has several states in r²SCAN, and a calculation can end in one that is up to 0.1 eV per atom above the lowest, with another gap and another ranking of the magnetic orders.", "The moments on plutonium are the spins alone, without the orbital moment, which opposes the spin and is usually as large or larger. The real moments on plutonium, and their order, may be quite different, or they may vanish. With five 5f electrons plutonium's real moment is about 1 μB at most, and with six it is zero, so a larger spin here doesn't mean a larger real moment.", "r²SCAN puts the filled 5f levels of plutonium too high and the empty ones too low, so the real gap may be much wider than r²SCAN's."], "caution": "Some of these results are doubtful; see the notes after them.", "values": {"magnetic_order": "ferromagnetic", "kind_of_order_is_decided_in_this_method": true, "net_moment_μB_per_formula_unit": 8.0, "magnetisation_T": 0.39, "site_moments_μB": {"Ag": -0.05, "Pu": 4.05, "S1": -0.08, "S2": -0.11}, "with_spin_orbit": {"sizes_of_spin_moments_μB": {"Pu": 3.84}, "net_spin_moment_μB_per_formula_unit": 7.72}, "without_it_on_the_same_k_points": {"sizes_of_spin_moments_μB": {"Pu": 4.05}, "net_spin_moment_μB_per_formula_unit": 8.0}, "list_of_orders": [{"order": "parallel spins", "energy_meV_per_magnetic_atom": 0}, {"order": "spins opposed in none of the Pu–Pu pairs at 3.88 Å and all at 6.54 Å", "energy_meV_per_magnetic_atom": 1.1}, {"order": "spins opposed in 1/3 of the Pu–Pu pairs at 3.88 Å and all at 6.54 Å", "energy_meV_per_magnetic_atom": 2.8}, {"order": "spins opposed in 1/3 of the Pu–Pu pairs at 3.88 Å and none at 6.54 Å", "energy_meV_per_magnetic_atom": 3.1}, {"order": "spins opposed in all of the Pu–Pu pairs at 3.88 Å and none at 6.54 Å", "energy_meV_per_magnetic_atom": 44}]}, "structure": {"cell": {"a": 6.694, "b": 11.711, "c": 6.558, "beta": 110.42}, "sites": [["Li", "2a", 0, 0, 0], ["Li", "4g", 0, 0.3371, 0], ["Ag", "2d", 0, 0.5, 0.5], ["Pu", "4h", 0, 0.166, 0.5], ["S", "4i", 0.2362, 0, 0.7583], ["S", "8j", 0.2436, 0.1736, 0.2506]], "relaxed_in": "r²SCAN", "starting_structure": "a calculated one from the Alexandria database"}, "ground_state": {"method": "r²SCAN", "program": "dft", "energy_above_hull_meV_per_atom": 7}, "notes_on_the_results": {"notes": ["By their coarse meshes of k-points, the list's energies can be several meV off.", "This is the lowest state found from 13 collinear starts. The list's distances and energies, per Pu, are from rougher runs with fewer k-points, on the structure relaxed from parallel spins. With the full k-points, and relaxed only where that promised a gain, the best other state lies 1.1 meV per Pu higher. The list leaves out further states, from +7.8 up."]}}